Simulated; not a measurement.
{"formula": "Sr3VN3", "space_group": "Cmcm", "property": "orbital make-up of the electronic states", "method": {"name": "r²SCAN, with Löwdin's projections of the states", "program": "our DFT code", "known_error": "In our tests on 61 crystals, our DFT code and VASP agreed within 0.05 eV on a centre and 1 point on a share nine times in ten, but another choice of orbitals often changes a share by 10 to 60% of itself, and typically moves a centre by 0.1 eV, or by 0.3 for an early metal's d and 0.7 for a metal's p."}, "notes": ["Our DFT code projects the states on free atoms' orbitals, made orthogonal by Löwdin's method, and our own script averages over energy, so counts and shares are approximate.", "A shell's centre is the mean energy of the middle 80% of its filled states, over all its element's atoms, and its marks are the means around their 10% and 90% points. Its count includes its share of the bonds, so a formally empty shell has one too.", "What a shell has below the lowest energy that is counted, as in the 2s bands of N, O and F, is left out, so its count can be short.", "Energies are from the valence-band top, and states are counted down to −12 eV. A shell may have gaps between its marks, so its centre is a mean and needn't be a level. Weight in a distant band can pull a mark far out, and the centre too.", "The shares of the highest filled and the lowest empty state are means over any states that are degenerate with them. Those within 0.3 eV can differ, since a flatter band nearby can outweigh that state.", "The rest of the states lies in shells that aren't named, such as most elements' outer s, or in no orbital, as between the atoms. Most metals' empty p shells aren't projected on, so their neighbours' counts and shares take in part of that weight.", "The empty d shell of Sr is projected on for the shares, and not for the counts.", "The d shell of Sr is wide enough to take in part of the neighbours' states, so its weight in the filled states can be too high."], "values": {"filled_shells": {"V 3d": {"electrons_per_atom": 3.5, "centre_eV": -2.04, "lower_mark_eV": -3.4, "upper_mark_eV": -0.1}, "N 2p": {"electrons_per_atom": 4.5, "centre_eV": -2.37, "lower_mark_eV": -3.3, "upper_mark_eV": -1.4}}, "shares_within_0.3_eV_of_the_valence_band_top_percent": {"V 3d": 56, "Sr 4d": 26, "N 2p": 2, "the rest": 16}, "shares_within_0.3_eV_of_the_conduction_band_bottom_percent": {"Sr 4d": 68, "V 3d": 24, "N 2p": 6, "the rest": 2}, "shares_of_the_highest_filled_state_percent": {"V 3d": 61, "Sr 4d": 28, "the rest": 11}, "shares_of_the_lowest_empty_state_percent": {"Sr 4d": 81, "V 3d": 14, "N 2p": 4, "the rest": 1}}, "structure": {"cell": {"a": 8.889, "b": 10.87, "c": 5.413}, "sites": [["Sr", "4c", 0, 0.1093, 0.25], ["Sr", "8g", 0.208, 0.384, 0.25], ["V", "4c", 0, 0.7012, 0.25], ["N", "4c", 0, 0.8691, 0.25], ["N", "8g", 0.1833, 0.6292, 0.25]], "relaxed_in": "r²SCAN", "starting_structure": "a calculated one from the Open Quantum Materials Database"}, "ground_state": {"method": "r²SCAN", "program": "our DFT code", "energy_above_hull_meV_per_atom": 65, "magnetic_order": "none"}, "notes_on_the_results": {"notes": ["The remaining notes are on the crystal's structure and ground state.", "At its size, the gap in r²SCAN is typically 20 to 40% too narrow, by our tests, and can be under half the real one."]}, "run_times": {"this_property": ["Our DFT code, r²SCAN single point with density of states, 2 runs (14 atoms, 80 k-points, 640-point k-mesh for the density of states): 17 to 26 s each on 16 vCPUs (AMD EPYC).", "Of these, the runs added for the analysis of the shells (methods run: r²SCAN) used 4.5 vCPU-minutes.", "Of these, the runs added for the analysis of the band edges (methods run: r²SCAN) used 6.9 vCPU-minutes.", "A calculation may also rest on runs that weren't added for it."]}}